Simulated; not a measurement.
{"formula": "Ca2GeS4", "space_group": "Pnma", "property": "surface energy and band edges", "of": {"face": "(1 1 0)", "termination": "S, with S at 0.72 Å beneath it as cut"}, "method": {"name": "r²SCAN+rVV10 on a slab, with HSE06 for the band edges that are marked so", "program": "dft", "known_error": "In our tests on ten faces, ionisation energies were on average 0.4 eV off in HSE06 and 0.8 in r²SCAN, and up to 1.1 and 1.7 too low (MgO), and seven faces' affinities 0.3 and 0.4 eV off on average, and up to 0.9 and 1.2; the surface energy is untested."}, "notes": ["The band edges are the crystal's own, and leave out the face's states in the gap.", "The cut isn't flat, but goes round some atoms.", "The cut breaks 10.0 Ca–S (2.78 to 2.85 Å) and 2.0 Ge–S (2.23 Å) bonds per nm², for the two new faces together.", "The slab is bare and stoichiometric. A learned potential (PET-OMat) chose its cut and starting positions, from which r²SCAN+rVV10 relaxed it, with its middle held. A reconstruction may have been missed.", "The remaining notes are on the crystal's structure and ground state.", "The gap in r²SCAN+rVV10 is typically 20 to 30% too narrow, by our tests."], "caution": "Some of these results are doubtful; see the notes after them.", "structure": {"cell": {"a": 13.603, "b": 8.171, "c": 6.305}, "sites": [["Ca", "4a", 0, 0, 0], ["Ca", "4c", 0.2268, 0.25, 0.4825], ["Ge", "4c", 0.4069, 0.25, 0.9074], ["S", "4c", 0.0582, 0.25, 0.7296], ["S", "4c", 0.4076, 0.25, 0.2554], ["S", "8d", 0.169, 0.5368, 0.2601]], "relaxed_in": "r²SCAN+rVV10", "starting_structure": "a calculated one from the Materials Project", "slab": {"atoms": 84, "thickness_A": 21.0, "surface_cell": {"a": 6.3, "b": 15.87, "gamma": 90.0}}}, "values": {"surface_energy_J_per_m2": 0.9, "ionisation_energy_eV": 6.93, "electron_affinity_eV": 3.98, "ionisation_energy_hse06_eV": 7.36, "electron_affinity_hse06_eV": 3.65, "gap_at_face_eV": 0.99, "filled_surface_states_above_valence_top_eV": 1.84, "empty_surface_states_below_conduction_bottom_eV": 0.13, "tensile_surface_stress_averaged_over_directions_N_per_m": 0.4, "outer_atoms_move_out_from_slab_middle_A": {"S": -0.45}}, "ground_state": {"method": "r²SCAN+rVV10", "program": "dft", "energy_above_hull_meV_per_atom": 0, "magnetic_order": "none"}, "notes_on_the_results": {"notes": ["The face's states suggest that broken Ge–S bonds are left dangling, and a face that rebonds can have a far lower energy and other band edges.", "The remaining notes are on the crystal's structure and ground state.", "Learned potentials relaxed some other structures of this formula and put them higher, and DFT didn't calculate them, so one may still be lower."]}, "run_times": {"this_property": ["The learned potential PET-OMat, first guess at the structure, which DFT may not use (28 atoms): 7 s on 4 vCPUs (Intel Xeon).", "The learned potential PET-OMat, screening and relaxations of candidate slabs, 4 runs (at most 128 atoms): from 80 s (1 face) to 11 min (13 faces) on 16 vCPUs (AMD EPYC), summing to 20 min.", "r²SCAN+rVV10 relaxation in a fixed cell, 10 runs (cell with vacuum): from 38 s (56 atoms, 6 k-points, 9 steps) to 7.0 min (168 atoms, 4 k-points, 6 steps) on 16 vCPUs, summing to 22 min.", "r²SCAN+rVV10 single point, 17 runs: from 8 s (56 atoms, 2 k-points, cell with vacuum) to 4.3 min (168 atoms, 4 k-points, cell with vacuum) on 16 vCPUs, summing to 21 min.", "r²SCAN+rVV10 single point, 3 runs (28 atoms): from 35 s (4 k-points, cell with vacuum) to 45 s (24 k-points) on 4 vCPUs (Intel Xeon), summing to 2.0 min.", "r²SCAN+rVV10 single point with band energies, 5 runs (cell with vacuum): from 86 s (84 atoms, 8 k-points, bands at 14 k-points) to 5.2 min (168 atoms, 4 k-points, bands at 12 k-points) on 16 vCPUs, summing to 16 min.", "r²SCAN+rVV10 single point with band energies (28 atoms, 18 k-points, bands at 1 k-point): 51 s on 4 vCPUs (Intel Xeon).", "HSE06 single point with band energies (28 atoms, 18 k-points, bands at 2 k-points): 36 s on 32 vCPUs (AMD EPYC).", "HSE06 single point, 4 runs (cell with vacuum): from 16 s (28 atoms, 4 k-points) to 3.6 min (112 atoms, 1 k-point) on 16 vCPUs, summing to 7.2 min.", "Together these used 23 vCPU-hours.", "These runs were for 5 cuts of its faces together."]}}